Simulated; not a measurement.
{"formula": "Sc5HfAl2", "space_group": "Pbam", "property": "orbital make-up of the electronic states", "method": {"name": "r²SCAN, with Löwdin's projections of the states", "program": "our DFT code", "known_error": "In our tests on 61 crystals, our DFT code and VASP agreed within 0.05 eV on a centre and 1 point on a share nine times in ten, but another choice of orbitals often changes a share by 10 to 60% of itself, and typically moves a centre by 0.1 eV, or by 0.3 for an early metal's d and 0.7 for a metal's p."}, "notes": ["Our DFT code projects the states on free atoms' orbitals, made orthogonal by Löwdin's method, and our own script averages over energy, so counts and shares are approximate.", "A shell's centre is the mean energy of the middle 80% of its filled states, over all its element's atoms, and its marks are the means around their 10% and 90% points. Its count includes its share of the bonds, so a formally empty shell has one too.", "Energies are from the Fermi level, and states are counted down to −17 eV. A shell may have gaps between its marks, so its centre is a mean and needn't be a level. Weight in a distant band can pull a mark far out, and the centre too.", "Densities of states are of both spins, and are converged to about 5%, except beside narrow peaks and in dips. Those at the Fermi level are averaged over about 0.1 eV, so beside a steep edge they take in its tail.", "The rest of the states lies in shells that aren't named, such as most elements' outer s, or in no orbital, as between the atoms. Most metals' empty p shells aren't projected on, so their neighbours' counts and shares take in part of that weight.", "The d shell of Sc is wide enough to take in part of the neighbours' states, so its weight in the filled states and at the Fermi level can be too high.", "These states are calculated without spin–orbit coupling, which would split Hf 5d."], "caution": "The crystal's structure or ground state is in some doubt; see the notes after the results.", "structure": {"cell": {"a": 6.26, "b": 12.513, "c": 4.397}, "sites": [["Sc", "2a", 0, 0, 0], ["Sc", "4g", 0.008, 0.2507, 0], ["Sc", "4h", 0.2503, 0.377, 0.5], ["Hf", "2c", 0, 0.5, 0], ["Al", "4h", 0.2428, 0.6233, 0.5]], "relaxed_in": "r²SCAN", "starting_structure": "a calculated one from the Alexandria database"}, "values": {"filled_shells": {"Sc 3d": {"electrons_per_atom": 1.9, "centre_eV": -1.2, "lower_mark_eV": -3.3, "upper_mark_eV": -0.2}, "Hf 5d": {"electrons_per_atom": 3.1, "centre_eV": -1.44, "lower_mark_eV": -3.6, "upper_mark_eV": -0.4}, "Al 3p": {"electrons_per_atom": 2.7, "centre_eV": -2.02, "lower_mark_eV": -3.9, "upper_mark_eV": -0.9}}, "states_at_the_fermi_level_per_eV_per_atom": 0.81, "mean_states_per_eV_per_atom_in_ranges_from_the_fermi_level": {"−1.5 to 0 eV": 0.99, "−0.3 to 0 eV": 0.91, "0 to 0.3 eV": 0.9, "0 to 1.5 eV": 1.08}, "shares_at_the_fermi_level_percent": {"Sc 3d": 68, "Hf 5d": 14, "Al 3p": 5, "the rest": 12}, "states_at_the_fermi_level_per_eV_per_atom_of_its_element": {"Sc 3d": 0.88, "Hf 5d": 0.93, "Al 3p": 0.18}}, "ground_state": {"method": "r²SCAN", "program": "our DFT code", "energy_above_hull_meV_per_atom": 58, "magnetic_order": "ferromagnetic", "kind_of_order_is_decided_in_this_method": false}, "notes_on_the_results": {"notes": ["Within 1.5 eV of the Fermi level the density of states, per eV and atom and averaged over about 0.1 eV, is highest (1.57) at −1.25 eV. It stays above half of that from −1.58 to −0.83 eV, which reaches beyond those 1.5 eV. Within 1.5 eV of the Fermi level it is lowest (0.63) at −0.35 eV.", "The remaining notes are on the crystal's structure and ground state.", "The magnetic order is undecided, since the lowest states are too close to rank with confidence. DFT often gives a metal weak moments that the real one lacks, so this one's may not be real."]}, "run_times": {"this_property": ["Our DFT code, r²SCAN single point with density of states, 2 runs (16 atoms, 144 k-points, 990-point k-mesh for the density of states, spin-polarised): 99 s to 2.9 min each on 16 vCPUs (AMD EPYC)."]}}